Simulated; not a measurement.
{"formula": "Cu2ZnF8", "space_group": "P4/mcc", "property": "relaxed structure and formation energy", "method": {"name": "r²SCAN", "program": "dft", "known_error": "On oxides and halides in our tests, it missed measured formation enthalpies by 0.07 eV per atom and volumes by 1% on average. Its competing phases and elements may have used any of our builds. Put on one zero, their energies agreed within 0.13 meV per atom in nine of ten, but about one magnetic run in fifty ended in another state."}, "notes": ["A learned potential took the relaxation's first steps, and DFT finished it. No distortion of lower symmetry was looked for, except any that an order of spins or orbitals brings, so the crystal may be unstable against one.", "The hull is built from a list of measured and predicted phases of these elements, in the same method. Most of those were relaxed by a learned potential and then loosely by DFT, which in a few left the potential's cell as it was.", "In our tests the cohesive energies of 22 transition metals missed by 0.4 eV per atom on average, and a compound carries its elements' errors in proportion.", "The formation energy is relative to fcc Cu, hcp Zn and F₂ molecules.", "In our tests on oxides and fluorides of Cu or Ag that is beyond divalent, the gap in r²SCAN was typically 45 to 65% narrower than HSE06's, which may itself be too wide."], "values": {"formation_energy_eV_per_atom": -1.791, "energy_above_hull_meV_per_atom": 125, "cohesive_energy_eV_per_atom": 3.27, "band_gap_eV": 1.45, "gap_is_direct": false, "least_direct_gap_eV": 1.49, "density_g_per_cm3": 4.42, "volume_Å3_per_atom": 11.76, "magnetic_order": "none", "dimensions_of_bonding": 3, "is_polar": false, "nearest_neighbours_Å": {"Cu–F": 1.76, "Zn–F": 2.15}, "neighbours": {"Zn": "8 F at 2.15 Å [ZnF₈ square antiprism]", "Cu": "4 F at 1.76 Å [CuF₄ square]", "F": "1 Cu at 1.76 Å and 1 Zn at 2.15 Å (Cu–F–Zn 129°)"}, "shortest_distances_of_other_pairs_Å": {"Zn–Cu": 3.53, "Cu–Cu": 3.69}, "lowest_mixture_of_other_formulas": [{"formula": "CuF3", "space_group": "R-3c", "share_of_atoms": 0.727, "formation_energy_eV_per_atom": -1.662, "structure_is_from": "our own calculations"}, {"formula": "ZnF2", "space_group": "P4_2/mnm", "share_of_atoms": 0.273, "formation_energy_eV_per_atom": -2.591, "structure_is_from": "the Materials Project"}], "energy_above_that_mixture_meV_per_atom": 125}, "structure": {"cell": {"a": 5.22, "c": 9.495}, "sites": [["Zn", "2a", 0, 0, 0.25], ["Cu", "4e", 0, 0.5, 0], ["F", "16n", 0.1532, 0.3113, 0.1286]], "relaxed_in": "r²SCAN", "before_relaxation": {"source": "a guess, made by putting other elements into a known structure and scaling its cell", "space_group": "P4/mcc", "cell": {"a": 5.287, "c": 9.515}, "sites": [["Zn", "2a", 0, 0, 0.25], ["Cu", "4e", 0, 0.5, 0], ["F", "16n", 0.1445, 0.3078, 0.1285]]}}, "notes_on_the_results": {"notes": ["Through its 8 F, Zn shares corners with 8 Cu. Through its 4 F, Cu shares corners with 4 Zn.", "Another structure of this formula, one built by analogy with a form of ZnAu₂F₈, in space group P2_1/c, lies 31 meV per atom below the crystal. That structure has a formation energy of −1.822 eV per atom and 12.0 Å³ per atom, and is listed with 22 atoms in its primitive cell. On its own mesh of k-points, that structure's gap is 1.0 eV in r²SCAN (a full calculation, which looks between those k-points, may find it up to 1 eV narrower, or closed).", "No moments survive from a start with parallel spins.", "The band gap is indirect, from Γ to M. The least direct gap lies at Γ."]}, "run_times": {"relaxation_and_ground_state": ["The learned potential PET-MAD, first guess at the structure, which DFT may not use (22 atoms): 20 s on 4 vCPUs (AMD EPYC).", "r²SCAN single point, 2 runs (22 atoms): 13 s (75 k-points, spin-polarised) and 14 s (150 k-points) on 4 vCPUs (AMD EPYC).", "r²SCAN relaxation (22 atoms, 75 k-points, 6 steps): 11 s on 16 vCPUs (AMD EPYC).", "r²SCAN single point with band energies (22 atoms, 36 k-points, bands at 44 k-points): 9 s on 16 vCPUs (AMD EPYC).", "r²SCAN single point with band energies (22 atoms, 36 k-points, bands at 6 k-points): 7 s on 4 vCPUs (AMD EPYC).", "Together these used 8.9 vCPU-minutes."]}}